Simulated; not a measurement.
{"formula": "LiNO3·3H2O", "space_group": "Cmcm", "property": "surface energy and band edges", "of": {"face": "(0 0 1)", "termination": "half a plane of Li, with O at 0.39 Å beneath it as cut"}, "method": {"name": "r²SCAN+rVV10 on a slab, with HSE06 for the band edges that are marked so", "program": "dft", "known_error": "In our tests on ten faces, ionisation energies were on average 0.4 eV off in HSE06 and 0.8 in r²SCAN, and up to 1.1 and 1.7 too low (MgO), and seven faces' affinities 0.3 and 0.4 eV off on average, and up to 0.9 and 1.2; the surface energy is untested."}, "notes": ["The band edges are the crystal's own, and leave out the face's states in the gap.", "Layers, chains or molecules can stay where the learned potential left them, with forces under the limit, so the outer atoms' moves are unsure.", "The cut leaves half of one plane on each side, and a face that ends in a whole plane can have very different values.", "The cut breaks 7.4 Li–O (2.05 to 2.15 Å) bonds per nm², besides 4.9 H···O (2.05 Å) hydrogen bonds, for the two new faces together.", "The slab is bare and stoichiometric. A learned potential (PET-OMat) chose its cut and starting positions, from which r²SCAN+rVV10 relaxed it, with its middle held. A reconstruction may have been missed.", "The remaining notes are on the crystal's structure and ground state.", "The gap in r²SCAN+rVV10 is typically 20 to 30% too narrow, by our tests."], "caution": "Some of these results are doubtful; see the notes after them.", "values": {"surface_energy_J_per_m2": 0.37, "ionisation_energy_eV": 6.92, "electron_affinity_eV": 2.98, "ionisation_energy_hse06_eV": 7.93, "electron_affinity_hse06_eV": 2.48, "gap_at_face_eV": 3.67, "filled_surface_states_above_valence_top_eV": 0.27, "tensile_surface_stress_averaged_over_directions_N_per_m": 0.0, "outer_atoms_move_out_from_slab_middle_A": {"Li": -0.31}}, "structure": {"cell": {"a": 6.492, "b": 12.566, "c": 5.933}, "sites": [["Li", "4a", 0, 0, 0], ["N", "4c", 0, 0.2161, 0.25], ["H", "8f", 0, 0.3056, 0.6195], ["H", "8g", 0.186, 0.5408, 0.25], ["H", "8g", 0.2041, 0.4171, 0.25], ["O", "4c", 0, 0.3168, 0.25], ["O", "4c", 0, 0.6476, 0.25], ["O", "8f", 0, 0.1684, 0.066], ["O", "8g", 0.2152, 0.982, 0.25]], "relaxed_in": "r²SCAN+rVV10", "starting_structure": "a measured one from the Crystallography Open Database", "slab": {"atoms": 168, "thickness_A": 17.8, "surface_cell": {"a": 7.07, "b": 11.59, "gamma": 84.5}}}, "ground_state": {"method": "r²SCAN+rVV10", "program": "dft", "energy_above_hull_meV_per_atom": 1, "magnetic_order": "none"}, "notes_on_the_results": {"notes": ["Relaxing moves H atoms by up to 1.3 Å, so the values are of a face that has rearranged, and may no longer end as it was cut.", "The remaining notes are on the crystal's structure and ground state.", "Its volume ends 7% smaller than in the measured structure from which it began. The calculation leaves out thermal and zero-point expansion."]}, "run_times": {"this_property": ["The learned potential PET-OMat, first guess at the structure, which DFT may not use (28 atoms): 17 s on 4 vCPUs (AMD EPYC).", "The learned potential PET-OMat, screening and relaxations of candidate slabs, 4 runs: from 5.5 min (at most 128 atoms, 1 face) to 24 min (at most 128 atoms, 12 faces) on 16 vCPUs (AMD EPYC), summing to 48 min.", "r²SCAN+rVV10 relaxation in a fixed cell, 8 runs (cell with vacuum): from 24 s (56 atoms, 9 k-points, 11 steps) to 68 s (168 atoms, 6 k-points, 7 steps) on 16 vCPUs (AMD EPYC), summing to 5.9 min.", "r²SCAN+rVV10 single point, 13 runs: from 7 s (56 atoms, 30 k-points) to 40 s (168 atoms, 6 k-points, cell with vacuum) on 16 vCPUs (AMD EPYC), summing to 3.6 min.", "r²SCAN+rVV10 single point, 2 runs (28 atoms, 60 k-points): 11 to 14 s each on 4 vCPUs (AMD EPYC).", "r²SCAN+rVV10 single point with band energies, 4 runs (cell with vacuum): from 34 s (84 atoms, 12 k-points, bands at 22 k-points) to 63 s (168 atoms, 6 k-points, bands at 17 k-points) on 16 vCPUs (AMD EPYC), summing to 3.1 min.", "r²SCAN+rVV10 single point with band energies, 2 runs (28 atoms, 36 k-points, bands at 1 k-point): 7 to 9 s each on 4 vCPUs (AMD EPYC).", "HSE06 single point with band energies (28 atoms, 36 k-points, bands at 2 k-points): 18 s on 16 vCPUs (Intel Xeon).", "HSE06 single point, 4 runs (cell with vacuum): from 34 s (56 atoms, 6 k-points) to 69 s (112 atoms, 4 k-points) on 16 vCPUs, summing to 3.3 min.", "Together these used 17 vCPU-hours.", "These runs were for 4 cuts of its faces together."]}}